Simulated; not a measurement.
{"material": "CuGa₂ on AlSb(001)", "family": "metallic compounds on III–V and II–VI semiconductors", "design": {"semiconductor": "AlSb", "face": "(001)", "contact": "CuGa2"}, "name": "CuGa₂ on AlSb(001)", "semiconductor": "AlSb", "semiconductor_face": "(001)", "contact": "CuGa2", "contact_structure": "relaxed from COD 1524302", "contact_space_group": "P4/mmm", "spin": "none, so any magnetic order is left out", "terminating_element": null, "segregated_element": null, "method": "Periodic cells of alternating semiconductor and contact, each with two interfaces and its own orientation of the contact, which takes the strain. The learned potential PET-MAD chose each cell's endings and arrangement. Our DFT code then relaxed all but the semiconductor's middle in r²SCAN (PAW, 480 eV). A barrier joins r²SCAN's Fermi level to the bulk's HSE06 band edges through the electrostatic potential in that middle, with spin–orbit coupling in the valence edge. It and the interface energy are means of the cell's two interfaces. The interface energy is against the bulk semiconductor and the strained contact, whose strain energy is the learned potential's, at the chemical potentials given, which are in the middle of any range that is left free, and against the pure element for any added atoms. That with no reservoir has each cell at the potentials that favour it least, of those that the two crystals allow. A relaxation has settled once its forces are under 0.12 eV/Å and the next step promises under 0.03 eV, or once they are under 0.35 eV/Å and two steps have gained under 0.03 eV.", "check_against_measurements": {"summary": "This method failed its comparison with measurements on such contacts. Against 47 published barriers of cleanly laid contacts on III–V crystals, nearly all pure metals and two on an antimony-covered face, it was 0.30 eV off (root mean square), and 0.19 eV too low on average. The difference between two contacts on one crystal was 0.22 eV off, which is worse than the 0.17 eV of predicting none, though the difference between two semiconductors under one metal did beat that. These compounds, the ordered alloys and interface energies are unchecked. So these values are this method's, and aren't known to be a real contact's.", "properties": {}}, "notes": ["every interface is clean and at 0 K; the search lets the outer 3 to 4 Å of each crystal mix, which for a reactive metal can take up most or all of the contact, as that may be only 11 Å thick", "the search is short and can miss the lowest arrangement, and the barriers have no image lowering or band bending", "the k-mesh is shifted to leave out the zone's centre, so states at a band's very edge aren't sampled; a negative barrier means that the Fermi level lies in the band, and its size is rough", "VASP supplied the band edges' small steps from the k-mesh to the true extrema, and the spin–orbit shift"], "caution": "Some of these results are doubtful; see the notes after them.", "electron_barrier_eV": 0.99, "hole_barrier_eV": 0.58, "hse06_band_gap_eV": 1.57, "interface_energy_J_per_m2": 0.79, "interface_energy_with_no_reservoir_J_per_m2": 0.96, "values_are": "means over the cells", "cells_without_a_result": 0, "barrier_standard_error_eV": 0.1, "barrier_standard_error_is": "from the 0.14 eV by which such a contact's cells usually scatter", "chemical_potentials_against_the_elements_eV": {"Al": -0.27, "Sb": -0.27, "Cu": -0.12, "Ga": -0.06}, "cells": [{"contact_face": "(001)", "contact_strains_percent": [-1.8, -1.8], "area_angstrom2": 38.2, "formula": "Al14Cu10Ga26Sb17", "electron_barrier_eV": 1.01, "hole_barrier_eV": 0.56, "interface_energy_J_per_m2": 0.76, "k_mesh": [4, 4, 1], "largest_force_eV_per_angstrom": 0.055, "relaxation_settled": true, "thickest_mixed_layer_angstrom": 1.4, "contact_atoms": 36, "contact_atoms_over_3.6_angstrom_from_the_semiconductors": 29, "structure_from_the_learned_potential": {"lattice_angstrom": [[4.37, 4.37, 0.0], [-4.37, 4.37, 0.0], [-0.933, 1.544, 39.971]], "species": ["Ga", "Ga", "Ga", "Ga", "Ga", "Ga", "Ga", "Sb", "Sb", "Al", "Al", "Sb", "Sb", "Al", "Al", "Sb", "Sb", "Al", "Al", "Sb", "Sb", "Al", "Al", "Sb", "Sb", "Al", "Al", "Sb", "Sb", "Al", "Al", "Sb", "Sb", "Al", "Al", "Sb", "Sb", "Ga", "Ga", "Sb", "Ga", "Ga", "Ga", "Ga", "Ga", "Ga", "Ga", "Cu", "Cu", "Cu", "Cu", "Cu", "Ga", "Ga", "Ga", "Ga", "Ga", "Ga", "Ga", "Ga", "Ga", "Ga", "Cu", "Cu", "Cu", "Cu", "Cu"], "cartesian_positions_angstrom": [[1.902, 3.387, -13.846], [-1.398, 1.652, -13.741], [-0.63, 4.255, -13.742], [-3.208, 5.132, -13.711], [0.201, 6.857, -13.523], [-1.883, 6.512, -11.706], [1.938, 6.541, -11.544], [-2.167, 4.382, -10.061], [2.149, 4.325, -10.053], [-0.023, 0.035, -8.532], [0.001, 4.342, -8.477], [-0.003, 2.174, -6.944], [0.004, 6.571, -6.987], [-2.185, 2.185, -5.408], [2.185, 2.185, -5.408], [-2.185, 4.37, -3.863], [2.185, 4.37, -3.863], [0.0, 0.0, -2.318], [0.0, 4.37, -2.318], [0.0, 2.185, -0.772], [0.0, 6.555, -0.772], [2.185, 6.555, 0.772], [2.185, 2.185, 0.772], [-2.185, 4.37, 2.318], [2.185, 4.37, 2.318], [0.0, 0.0, 3.863], [0.0, 4.37, 3.863], [0.0, 2.185, 5.408], [0.0, 6.555, 5.408], [-2.18, 2.171, 6.945], [2.178, 2.198, 6.957], [-2.183, 4.36, 8.481], [2.184, 4.378, 8.529], [0.025, 8.698, 10.04], [-0.028, 4.408, 10.05], [0.022, 2.182, 11.499], [-0.032, 6.558, 11.679], [2.251, 6.394, 13.077], [2.082, 2.337, 13.213], [-2.066, 4.319, 14.539], [2.693, 4.574, 14.684], [0.412, 3.507, 14.939], [3.678, 4.004, 16.913], [1.1, 4.977, 16.992], [-1.558, 5.802, 17.026], [-2.43, 3.188, 17.026], [0.21, 2.242, 17.046], [-0.675, 4.075, 18.701], [2.818, 5.792, 18.7], [1.943, 3.234, 18.733], [-3.334, 4.909, 18.693], [0.183, 6.707, 18.694], [1.05, 4.968, 20.374], [0.189, 2.322, 20.345], [3.683, 4.066, 20.369], [-1.574, 5.817, 20.364], [-2.427, 3.194, 20.365], [1.073, 4.952, 22.876], [0.208, 2.278, 22.849], [3.696, 4.068, 22.837], [-1.536, 5.804, 22.866], [-2.432, 3.154, 22.855], [-0.685, 4.012, 24.43], [2.841, 5.757, 24.576], [1.971, 3.197, 24.467], [-3.315, 4.912, 24.514], [0.189, 6.774, 24.542]]}, "structure_relaxed_in_r2scan": {"lattice_angstrom": [[4.37, 4.37, 0.0], [-4.37, 4.37, 0.0], [-0.927, 1.532, 39.949]], "species": ["Ga", "Ga", "Ga", "Ga", "Ga", "Ga", "Ga", "Sb", "Sb", "Al", "Al", "Sb", "Sb", "Al", "Al", "Sb", "Sb", "Al", "Al", "Sb", "Sb", "Al", "Al", "Sb", "Sb", "Al", "Al", "Sb", "Sb", "Al", "Al", "Sb", "Sb", "Al", "Al", "Sb", "Sb", "Ga", "Ga", "Sb", "Ga", "Ga", "Ga", "Ga", "Ga", "Ga", "Ga", "Cu", "Cu", "Cu", "Cu", "Cu", "Ga", "Ga", "Ga", "Ga", "Ga", "Ga", "Ga", "Ga", "Ga", "Ga", "Cu", "Cu", "Cu", "Cu", "Cu"], "cartesian_positions_angstrom": [[1.896, 3.428, -13.805], [-1.381, 1.665, -13.748], [-0.634, 4.272, -13.652], [-3.228, 5.127, -13.665], [0.206, 6.878, -13.544], [-1.936, 6.5, -11.693], [1.992, 6.536, -11.547], [-2.17, 4.371, -10.04], [2.161, 4.315, -10.042], [-0.017, 0.028, -8.506], [0.008, 4.336, -8.468], [-0.003, 2.173, -6.927], [0.002, 6.561, -6.97], [-2.185, 2.185, -5.408], [2.185, 2.185, -5.408], [-2.185, 4.37, -3.863], [2.185, 4.37, -3.863], [0.0, 0.0, -2.318], [0.0, 4.37, -2.318], [0.0, 2.185, -0.772], [0.0, 6.555, -0.772], [2.185, 6.555, 0.772], [2.185, 2.185, 0.772], [-2.185, 4.37, 2.318], [2.185, 4.37, 2.318], [0.0, 0.0, 3.863], [0.0, 4.37, 3.863], [0.0, 2.185, 5.408], [0.0, 6.555, 5.408], [-2.18, 2.177, 6.943], [2.177, 2.202, 6.955], [-2.196, 4.366, 8.466], [2.173, 4.386, 8.515], [0.013, 8.72, 10.029], [-0.044, 4.41, 10.035], [0.004, 2.197, 11.498], [-0.061, 6.573, 11.644], [2.218, 6.41, 13.052], [2.084, 2.363, 13.218], [-2.06, 4.329, 14.493], [2.669, 4.651, 14.74], [0.406, 3.495, 14.947], [3.702, 3.98, 16.915], [1.117, 4.972, 16.989], [-1.543, 5.807, 16.985], [-2.443, 3.172, 16.973], [0.223, 2.222, 17.055], [-0.661, 4.076, 18.653], [2.826, 5.781, 18.702], [1.975, 3.233, 18.724], [-3.314, 4.888, 18.676], [0.197, 6.685, 18.71], [1.07, 4.976, 20.362], [0.211, 2.325, 20.318], [3.706, 4.044, 20.358], [-1.563, 5.807, 20.377], [-2.394, 3.186, 20.348], [1.069, 4.952, 22.877], [0.222, 2.265, 22.84], [3.696, 4.074, 22.838], [-1.534, 5.807, 22.888], [-2.407, 3.147, 22.862], [-0.663, 4.0, 24.454], [2.832, 5.751, 24.569], [1.97, 3.194, 24.486], [-3.3, 4.912, 24.522], [0.192, 6.783, 24.529]]}}, {"contact_face": "(001)", "contact_strains_percent": [3.5, 3.5], "area_angstrom2": 76.4, "formula": "Al30Cu18Ga42Sb32", "electron_barrier_eV": 0.98, "hole_barrier_eV": 0.59, "interface_energy_J_per_m2": 0.81, "k_mesh": [4, 4, 1], "largest_force_eV_per_angstrom": 0.101, "relaxation_settled": true, "thickest_mixed_layer_angstrom": 0.0, "contact_atoms": 60, "contact_atoms_over_3.6_angstrom_from_the_semiconductors": 47, "structure_from_the_learned_potential": {"lattice_angstrom": [[8.74, 0.0, 0.0], [0.0, 8.74, 0.0], [0.336, -1.822, 37.149]], "species": ["Ga", "Ga", "Ga", "Ga", "Ga", "Ga", "Ga", "Ga", "Ga", "Cu", "Cu", "Cu", "Cu", "Cu", "Cu", "Cu", "Cu", "Cu", "Ga", "Ga", "Ga", "Ga", "Ga", "Ga", "Ga", "Ga", "Ga", "Al", "Al", "Sb", "Sb", "Sb", "Sb", "Al", "Al", "Al", "Al", "Sb", "Sb", "Sb", "Sb", "Al", "Al", "Al", "Al", "Sb", "Sb", "Sb", "Sb", "Al", "Al", "Al", "Al", "Sb", "Sb", "Sb", "Sb", "Al", "Al", "Al", "Al", "Sb", "Sb", "Sb", "Sb", "Al", "Al", "Al", "Al", "Sb", "Sb", "Sb", "Sb", "Al", "Al", "Al", "Al", "Sb", "Sb", "Sb", "Sb", "Al", "Al", "Al", "Al", "Sb", "Sb", "Sb", "Sb", "Ga", "Ga", "Ga", "Ga", "Ga", "Ga", "Ga", "Ga", "Ga", "Ga", "Ga", "Ga", "Ga", "Ga", "Ga", "Cu", "Cu", "Cu", "Cu", "Cu", "Cu", "Cu", "Cu", "Cu", "Ga", "Ga", "Ga", "Ga", "Ga", "Ga", "Ga", "Ga", "Ga"], "cartesian_positions_angstrom": [[4.352, 5.112, -15.982], [7.307, 5.184, -15.939], [4.349, 8.074, -16.042], [1.407, 5.165, -15.896], [7.325, 7.974, -16.009], [1.383, 7.97, -15.948], [4.35, 2.187, -16.012], [7.375, 2.211, -15.931], [1.318, 2.217, -15.864], [5.868, 3.641, -14.515], [5.909, 0.737, -14.529], [2.864, 3.637, -14.48], [2.818, 0.745, -14.498], [5.79, 6.625, -14.494], [2.929, 6.614, -14.464], [8.708, 3.884, -14.253], [8.713, 0.531, -14.282], [8.721, 6.564, -14.116], [4.377, 2.171, -13.014], [4.366, 5.106, -12.984], [4.365, 8.08, -12.97], [7.345, 2.201, -12.881], [1.344, 2.201, -12.872], [1.61, 7.994, -12.704], [7.102, 7.996, -12.714], [1.642, 5.142, -12.71], [7.064, 5.147, -12.717], [5.81, 2.197, -10.83], [2.913, 2.2, -10.845], [2.159, 4.614, -10.059], [6.582, 4.608, -10.058], [2.16, 8.528, -10.062], [6.58, 8.525, -10.065], [4.369, 4.489, -8.536], [4.369, 8.612, -8.533], [8.74, 4.391, -8.495], [8.737, 8.725, -8.497], [4.371, 6.55, -6.877], [4.371, 2.182, -7.066], [0.0, 6.558, -6.936], [0.001, 2.188, -6.977], [6.555, 2.185, -5.408], [6.555, 6.555, -5.408], [2.185, 2.185, -5.408], [2.185, 6.555, -5.408], [6.555, 4.37, -3.863], [6.555, 0.0, -3.863], [2.185, 4.37, -3.863], [2.185, 0.0, -3.863], [0.0, 0.0, -2.318], [0.0, 4.37, -2.318], [4.37, 0.0, -2.318], [4.37, 4.37, -2.318], [0.0, 2.185, -0.772], [0.0, 6.555, -0.772], [4.37, 2.185, -0.772], [4.37, 6.555, -0.772], [2.185, 6.555, 0.772], [2.185, 2.185, 0.772], [6.555, 6.555, 0.772], [6.555, 2.185, 0.772], [2.185, 0.0, 2.318], [2.185, 4.37, 2.318], [6.555, 0.0, 2.318], [6.555, 4.37, 2.318], [4.37, 4.37, 3.863], [4.37, 0.0, 3.863], [0.0, 4.37, 3.863], [0.0, 0.0, 3.863], [4.37, 6.555, 5.408], [4.37, 2.185, 5.408], [0.0, 6.555, 5.408], [0.0, 2.185, 5.408], [6.549, 2.215, 6.962], [6.548, 6.539, 6.972], [2.187, 2.17, 6.92], [2.192, 6.554, 6.945], [2.206, 0.011, 8.479], [2.204, 4.34, 8.464], [6.531, 0.016, 8.492], [6.526, 4.371, 8.584], [0.001, 8.751, 9.973], [0.052, 4.321, 10.023], [4.364, 0.063, 10.061], [4.298, 4.326, 10.119], [0.099, 6.556, 11.48], [0.146, 2.139, 11.575], [4.249, 6.596, 11.557], [4.41, 2.166, 11.754], [6.621, 6.457, 12.847], [6.825, 2.064, 13.212], [2.123, 6.983, 13.181], [2.192, 1.949, 13.309], [5.931, 4.401, 14.054], [6.105, 8.499, 14.079], [1.788, 0.149, 15.218], [1.794, 3.323, 15.42], [7.576, 6.268, 15.499], [1.836, 6.045, 15.46], [7.675, 3.206, 15.613], [4.637, 6.224, 15.661], [7.905, 0.484, 15.659], [4.423, 0.483, 15.68], [4.581, 3.185, 15.776], [0.452, 7.555, 17.094], [0.321, 4.768, 17.106], [0.44, 1.933, 17.204], [6.199, 7.789, 17.107], [6.203, 4.712, 17.176], [6.236, 1.786, 17.253], [3.089, 7.662, 17.152], [3.201, 4.72, 17.234], [3.037, 1.866, 17.239], [1.746, 0.355, 18.792], [1.775, 6.172, 18.734], [1.744, 3.356, 18.793], [7.712, 0.352, 18.708], [7.614, 6.244, 18.646], [7.644, 3.32, 18.734], [4.641, 0.378, 18.64], [4.717, 6.248, 18.627], [4.708, 3.266, 18.706]]}, "structure_relaxed_in_r2scan": {"lattice_angstrom": [[8.74, 0.0, 0.0], [0.0, 8.74, 0.0], [0.394, -1.797, 37.352]], "species": ["Ga", "Ga", "Ga", "Ga", "Ga", "Ga", "Ga", "Ga", "Ga", "Cu", "Cu", "Cu", "Cu", "Cu", "Cu", "Cu", "Cu", "Cu", "Ga", "Ga", "Ga", "Ga", "Ga", "Ga", "Ga", "Ga", "Ga", "Al", "Al", "Sb", "Sb", "Sb", "Sb", "Al", "Al", "Al", "Al", "Sb", "Sb", "Sb", "Sb", "Al", "Al", "Al", "Al", "Sb", "Sb", "Sb", "Sb", "Al", "Al", "Al", "Al", "Sb", "Sb", "Sb", "Sb", "Al", "Al", "Al", "Al", "Sb", "Sb", "Sb", "Sb", "Al", "Al", "Al", "Al", "Sb", "Sb", "Sb", "Sb", "Al", "Al", "Al", "Al", "Sb", "Sb", "Sb", "Sb", "Al", "Al", "Al", "Al", "Sb", "Sb", "Sb", "Sb", "Ga", "Ga", "Ga", "Ga", "Ga", "Ga", "Ga", "Ga", "Ga", "Ga", "Ga", "Ga", "Ga", "Ga", "Ga", "Cu", "Cu", "Cu", "Cu", "Cu", "Cu", "Cu", "Cu", "Cu", "Ga", "Ga", "Ga", "Ga", "Ga", "Ga", "Ga", "Ga", "Ga"], "cartesian_positions_angstrom": [[4.342, 5.089, -16.063], [7.292, 5.175, -16.045], [4.331, 8.094, -16.16], [1.393, 5.165, -15.973], [7.308, 7.992, -16.151], [1.375, 7.999, -16.041], [4.337, 2.212, -16.126], [7.321, 2.228, -16.033], [1.388, 2.211, -15.944], [5.845, 3.688, -14.565], [5.867, 0.702, -14.603], [2.868, 3.697, -14.515], [2.86, 0.691, -14.541], [5.765, 6.625, -14.612], [2.943, 6.618, -14.574], [8.695, 3.808, -14.354], [8.686, 0.609, -14.397], [8.691, 6.573, -14.291], [4.37, 2.178, -13.041], [4.343, 5.182, -12.841], [4.336, 7.994, -12.832], [7.317, 2.201, -12.872], [1.347, 2.192, -12.863], [1.556, 7.985, -12.756], [7.104, 7.997, -12.791], [1.572, 5.164, -12.743], [7.083, 5.151, -12.766], [5.808, 2.2, -10.794], [2.91, 2.203, -10.797], [2.188, 4.629, -10.034], [6.582, 4.621, -10.047], [2.193, 8.506, -10.059], [6.58, 8.508, -10.084], [4.382, 4.469, -8.509], [4.384, 8.62, -8.524], [8.755, 4.365, -8.494], [8.755, 8.73, -8.513], [4.374, 6.55, -6.873], [4.379, 2.174, -7.026], [-0.001, 6.554, -6.945], [-0.001, 2.174, -6.964], [6.555, 2.185, -5.408], [6.555, 6.555, -5.408], [2.185, 2.185, -5.408], [2.185, 6.555, -5.408], [6.555, 4.37, -3.863], [6.555, 0.0, -3.863], [2.185, 4.37, -3.863], [2.185, 0.0, -3.863], [0.0, 0.0, -2.318], [0.0, 4.37, -2.318], [4.37, 0.0, -2.318], [4.37, 4.37, -2.318], [0.0, 2.185, -0.772], [0.0, 6.555, -0.772], [4.37, 2.185, -0.772], [4.37, 6.555, -0.772], [2.185, 6.555, 0.772], [2.185, 2.185, 0.772], [6.555, 6.555, 0.772], [6.555, 2.185, 0.772], [2.185, 0.0, 2.318], [2.185, 4.37, 2.318], [6.555, 0.0, 2.318], [6.555, 4.37, 2.318], [4.37, 4.37, 3.863], [4.37, 0.0, 3.863], [0.0, 4.37, 3.863], [0.0, 0.0, 3.863], [4.37, 6.555, 5.408], [4.37, 2.185, 5.408], [0.0, 6.555, 5.408], [0.0, 2.185, 5.408], [6.551, 2.191, 6.959], [6.55, 6.543, 6.97], [2.18, 2.168, 6.924], [2.185, 6.543, 6.942], [2.16, -0.004, 8.462], [2.159, 4.338, 8.457], [6.522, 0.005, 8.501], [6.522, 4.357, 8.543], [-0.012, 8.73, 10.006], [0.014, 4.31, 10.035], [4.317, 0.038, 10.024], [4.288, 4.308, 10.053], [-0.008, 6.527, 11.518], [0.069, 2.133, 11.596], [4.225, 6.556, 11.501], [4.338, 2.161, 11.671], [6.484, 6.458, 12.922], [6.654, 2.039, 13.16], [2.102, 6.86, 13.121], [2.158, 2.063, 13.309], [5.98, 4.355, 14.151], [6.177, 8.5, 14.25], [1.844, 0.029, 14.999], [1.792, 3.375, 15.467], [7.705, 6.23, 15.522], [1.866, 6.058, 15.517], [7.776, 3.219, 15.663], [4.612, 6.223, 15.666], [8.085, 0.539, 15.666], [4.363, 0.564, 15.668], [4.566, 3.167, 15.811], [0.512, 7.624, 17.19], [0.423, 4.785, 17.26], [0.447, 1.969, 17.377], [6.256, 7.839, 17.053], [6.206, 4.712, 17.176], [6.334, 1.841, 17.32], [3.099, 7.761, 17.208], [3.208, 4.717, 17.33], [3.039, 1.89, 17.367], [1.779, 0.376, 18.903], [1.839, 6.235, 18.83], [1.802, 3.396, 18.931], [7.727, 0.35, 18.773], [7.615, 6.283, 18.671], [7.66, 3.392, 18.827], [4.713, 0.411, 18.684], [4.767, 6.307, 18.653], [4.749, 3.266, 18.783]]}}], "notes_on_the_results": {"notes": ["in cell 1 the two interfaces together are rich in the semiconductor's anions, as the search could choose among a face's endings and add atoms; a real contact with fewer to draw on could have another barrier", "the search could add or remove atoms at the chemical potentials given, as if from a reservoir, and the interface energy includes what that gained; had the two crystals been their only source, with pure elements left over, the same cells would give 0.96 J/m², or less if those elements reacted in turn"]}, "run_times": ["structure search with the learned potential PET-MAD, 2 runs (67 to 122 atoms): 293 to 1,271 s each on 16 vCPUs (AMD EPYC, Intel Xeon).", "r²SCAN relaxation in our DFT code, 2 runs (67 to 122 atoms): 33 to 526 s each on 16 vCPUs (AMD EPYC, Intel Xeon).", "r²SCAN single point in our DFT code (67 atoms): 201 s on 16 vCPUs (Intel Xeon).", "r²SCAN single point in our DFT code (122 atoms): 247 s on 16 vCPUs (AMD EPYC)."]}